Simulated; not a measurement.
{"formula": "AlCl3", "space_group": "C2/m", "property": "relaxed structure and ground state", "method": {"name": "r²SCAN+D3", "program": "dft", "in_general": "The crystal is relaxed with density functional theory in a plane-wave PAW code, using r²SCAN+D3, with spin. That is r²SCAN, a meta-GGA functional, with the D3(BJ) correction for dispersion forces. DFT starts from a learned potential's guess (PET-MAD or PET-OMat) where that lies near the starting structure, and from the starting structure too where the guess goes far. A few collinear magnetic orders are tried wherever a moment survives, and the relaxation keeps the starting symmetry unless such an order lowers it. All this is at 0 K, for perfectly ordered crystals, without zero-point energy, spin–orbit coupling or a Hubbard U. D3 adds an attraction between pairs of atoms, whose strength goes by their elements and their numbers of neighbours. It is used with Becke–Johnson damping and without its three-body term. D4 has one, but its pair terms differ too, since they depend on charges and have other fitted numbers. In the binding between layers, chains or molecules, that difference outweighed the triples in about half of 38 crystals that we compared. For some elements the pairs' strength can change abruptly with the number of neighbours, which put steps of up to 75 meV per atom in the energies of their measured crystals as we scaled the cells. Such steps turned up with Cr, Mn, Fe, Co, Ni, Ge, Mo, Tc, Ru, Pd, In, Sn, W, Re, Tl and Pb, though seldom with some of them."}, "values": {"volume_Å3_per_atom": 22.18, "density_g_per_cm3": 2.5, "formation_energy_eV_per_atom": -1.837, "band_gap_eV": 5.84, "least_direct_gap_eV": 5.92, "magnetic_order": "none"}, "structure": {"cell": {"a": 5.927, "b": 10.259, "c": 6.146, "beta": 108.28}, "sites": [["Al", "4g", 0, 0.1665, 0], ["Cl", "4i", 0.2155, 0, 0.2282], ["Cl", "8j", 0.2479, 0.1786, 0.7738]], "relaxed_in": "r²SCAN+D3", "starting_structure": "a measured one from the Crystallography Open Database", "before_relaxation": {"space_group": "C2/m", "cell": {"a": 5.914, "b": 10.234, "c": 6.148, "beta": 108.25}, "sites": [["Al", "4g", 0, 0.1662, 0], ["Cl", "4i", 0.2147, 0, 0.2263], ["Cl", "8j", 0.2482, 0.1787, 0.7752]]}}, "measured": ["Measured at an unlisted temperature: a = 5.914 Å, b = 10.234 Å, c = 6.148 Å and β = 108.25° (Zhurnal Neorganicheskoi Khimii 37, 266, 1992; COD 1535669). The relaxed volume is 0.4% larger. In the measured cell, the relaxed fractional coordinates put every atom within 0.02 Å of its measured place."], "notes_on_the_results": {"notes": ["Relaxed AlCl₃: space group C2/m, 8 atoms in the primitive cell, 22.18 Å³ per atom, 2.50 g/cm³", "Neighbours: Al has 6 Cl at 2.32 Å [AlCl₆ octahedron, angles 85 to 94°]. Cl1 has 2 Al at 2.32 Å (95° apart). Cl2 has 2 Al at 2.32 Å (95° apart). The shortest Al–Al distance is 3.42 Å.", "The strongest bonds, judged by their lengths, form layers, and the shortest contact between those is Cl–Cl at 3.68 Å.", "Formation energy: −1.837 eV per atom, from fcc Al (space group Fm-3m) and Cl₂ molecules.", "Magnetism: no moments survive from a start with parallel spins.", "Band gap (r²SCAN+D3): 5.84 eV, indirect, from the zone-boundary point k = (0, 1, 0) to the zone-boundary point k = (0.5, 0.5, −0.5). The least direct gap is 5.92 eV, at the zone-boundary point k = (0, 1, 0). Here k is in the reciprocal axes of the conventional cell."]}, "run_times": {"this_calculation": ["r²SCAN+D3 single point (8 atoms, 60 k-points, spin-polarised): 5 s on 4 vCPUs (AMD EPYC).", "r²SCAN+D3 relaxation (8 atoms, 60 k-points, 7 steps): 7 s on 4 vCPUs (AMD EPYC).", "r²SCAN+D3 relaxation (8 atoms, 240 k-points, 2 steps): 5 s on 16 vCPUs (AMD EPYC).", "r²SCAN+D3 single point with band energies, 2 runs (8 atoms, 60 k-points): 3 s (bands at 12 k-points) and 7 s (bands at 95 k-points) on 4 vCPUs (AMD EPYC).", "s-dftd3, D3 dispersion energies at several volumes (8 atoms): 1 s on 4 vCPUs (AMD EPYC).", "Together these used 2.9 vCPU-minutes."]}}